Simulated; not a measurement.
{"subject": "Diffusion of one Au adatom on θ-TaN(0001), with a full layer of NH in the places of the next N", "series": ["Adatoms on θ-TaN(0001), with a full layer of NH in the places of the next N, in which the adatom changes"], "substrate": "The cell has Ta₄₈H₁₂N₄₈ and one adatom, in 10.15 × 10.15 Å at 120°, and is 26.4 Å high. The slab was cut from the bulk crystal, with 7 atomic layers, and Ta outermost on both sides before its top was covered. The lowest 3 are held at the bulk's places. Its lattice constants are r²SCAN+rVV10's. θ-TaN has the structure of WC, and isn't the usual hexagonal phase, ε. Barrier films are mostly cubic or amorphous. The full, ordered layer is an idealised ending. The clean slab was relaxed in each semilocal method, also from one random shake, which found nothing lower by over 0.02 eV.", "method": {"rev-vdW-DF2": "Plane-wave PAW in the DFT code, with a cutoff of 510 eV (the middle of a smooth one), 3 × 3 k-points centred on Γ, Gaussian smearing of 0.15 eV extrapolated to zero, and a dipole correction. Sites and saddles were run without spin, unless a test of each found a lower magnetic state. Each site and saddle is converged to 0.03 eV/Å on DFT's own forces, and each saddle's DFT curvature along its path is negative or nearly zero, unless a doubt says otherwise. Forces had an SCF tolerance of 1e-6 eV an atom, which is looser than the default. Each energy had the default, and the program's search for lower electronic states. In a magnetic slab that search keeps the order of the slab's moments.", "r²SCAN+rVV10": "Converged in the same way in the same cell, with a cutoff of 510 eV. Its points began at rev-vdW-DF2's, and it had no search of its own for other sites or paths.", "RPBE": "Converged in the same way in the same cell, with a cutoff of 510 eV. Its points began at rev-vdW-DF2's, and it had no search of its own for other sites or paths.", "search": "The learned potential PET-MAD-S v1.6.0, corrected to this case's 13 rev-vdW-DF2 points, proposed the structures. From 6 unlike places it found 2 sites and traced 1 path between sites. Exchange with the surface's atoms isn't covered. Every energy here is DFT's, but which sites a saddle joins, and the stability of each point in other directions, rest on that corrected potential. Two uncorrected potentials also relaxed starts on and between the surface's caps. DFT tried 2 proposals of theirs, which gave no site under the lowest until then.", "left_out": "The energies have no zero-point or thermal part, and no spin–orbit coupling. The cell is neutral, and the surface has no defects but those named."}, "known_errors": ["Against 87 measured barriers on flat faces, mostly of metals, r²SCAN+rVV10's median error is 26% (0.08 eV), more often too high than too low, which misses our mark of 20%. Between cases that share an adatom or a substrate and differ by over 0.1 eV, it has the right order in 169 of 186 pairs, with a mean error of 47% of the mean difference. The measurements have errors too, and those of different laboratories sometimes differ severalfold. Only 9 of them aren't on metals (Ge(001), Si(001), TiO2(110), graphene), and there the median error is 31% (0.09 eV), or 26% in PBEsol.", "Against 26 measured adsorption energies of metal atoms, nearly all on metals, r²SCAN+rVV10's median error is 26% (0.53 eV; always guessing the measured median gives 15%), and it binds too strongly in 21. That misses our mark of 10%.", "A harder search from other starts, begun on another potential, was made for 19 random cases of this sort (4 slower ones, on the less symmetric faces above all, had not ended, and may do worse). It changed 1 of 18 barriers by over 0.03 eV (+0.12 eV), and 3 more had a value in only one of the searches. Rearranged structures are only met by chance, and it met one over 0.1 eV below the usual search's lowest in 4 of those cases. In one its lowest site was 0.1 eV (3%) lower.", "Thicker or wider slabs of this sort weren't tried with an adatom."], "meanings": "An adsorption energy is from the clean slab and the free atom, and is negative where the atom binds. A barrier for hopping is the highest saddle on the lowest route that was found from the adatom's lowest site to a copy of it, less that site's energy. A structure counts as rearranged, and not as a site, if an atom of the slab has left its place, or if the adatom lies over 2 Å below where it would touch the slab from above (by covalent radii). Hydrogen isn't counted in that height, and at a site the hydrogens may have turned, and one may have left its atom, by up to 4.2 Å.", "doubts": ["Some of these results are doubtful; see the notes after them."], "energies_eV": {"barrier for hopping, in the easiest direction": {"rev-vdW-DF2": 0.015, "r²SCAN+rVV10": 0.015, "RPBE": 0.005}, "adsorption energy at the search's lowest site, which is only metastable": {"rev-vdW-DF2": -1.263, "r²SCAN+rVV10": -1.364, "RPBE": -0.767}, "adsorption energy in a structure with a surface bond to H opened": {"rev-vdW-DF2": -1.706, "r²SCAN+rVV10": -2.045, "RPBE": -1.054}}, "agreement_between_methods": ["The barrier for hopping spans 0.010 eV among these 3 methods, or 86% of their mean size.", "The adsorption energy spans 0.597 eV among these 3 methods, or 53% of their mean size.", "The adsorption energy in a structure with a surface bond to H opened spans 0.991 eV among these 3 methods, or 62% of their mean size.", "They agree on the sign of each energy that more than one of them gives."], "rates_per_second": {"about": "At 25, 100, 250 and 400 °C, for crossing one copy of that saddle from the site that its barrier counts from, by transition-state theory with no tunnelling or recrossing. Every method takes rev-vdW-DF2's prefactors, which treat the adatom alone, on a held slab, as a quantum harmonic oscillator. The prefactors haven't been checked against measurements, and an error of 0.1 eV in a barrier changes a rate 49-fold at 25 °C and 5.6-fold at 400 °C.", "hopping, in the easiest direction": {"prefactor": "5.1e11, 5.1e11, 5.1e11, 5.1e11 (from vibrations of 0.6, 0.7 and 1.7 THz at the site, and 0.7 and 1.8 THz across the saddle)", "note": "The barrier is under 3 kT from 25 °C in rev-vdW-DF2, r²SCAN+rVV10 and RPBE. The motion is then no longer by separate hops, and the rate is only a scale.", "rev-vdW-DF2": "2.8e11, 3.2e11, 3.6e11, 3.9e11", "r²SCAN+rVV10": "2.8e11, 3.2e11, 3.6e11, 3.9e11", "RPBE": "4.2e11, 4.4e11, 4.6e11, 4.7e11", "fastest_over_slowest": "1.5, 1.4, 1.2, 1.2"}}, "routes_in_rev-vdW-DF2": {"barrier for hopping, in the easiest direction": "Routes of this height span the whole plane. On the corrected potential one of them has 2 moves, of 1.6 and 1.7 Å, and advances by (2.5, 1.5) Å."}, "sites_and_saddles_in_rev-vdW-DF2": {"lowest site": {"nearest_neighbours_A": "1 H at 2.27, 1 H at 2.28, 1 H at 2.41, 2 N at 3.24, 1 N at 3.34, 1 H at 3.61, 1 H at 3.81, 1 H at 3.82", "height_over_the_clean_slab's_outermost_atom_A": 1.76, "most_displaced_atom_of_the_slab": "H, by 0.20 Å", "adatom's_Bader_charge_e": -0.48, "adatom's_Hirshfeld_moment_muB": 0.0, "change_in_the_work_function_eV": 1.77, "atoms_around_the_adatom_A": "Au 0.00 0.00 0.00; H 1.41 -0.10 -1.77; H -0.80 1.18 -1.77; H -0.82 -1.41 -1.77; N 1.60 -0.12 -2.81; N -0.91 1.33 -2.81; N -0.91 -1.57 -2.80; H 1.57 2.73 -1.77; H 1.58 -2.99 -1.77; H -3.38 -0.12 -1.77"}, "saddle of the hop": {"energy_over_the_lowest_site_eV": 0.015, "nearest_neighbours_A": "1 H at 2.20, 1 H at 2.21, 1 H at 2.83, 1 H at 3.16, 1 N at 3.20, 1 N at 3.21, 1 N at 3.68, 1 N at 3.91", "height_over_the_clean_slab's_outermost_atom_A": 1.8, "most_displaced_atom_of_the_slab": "H, by 0.21 Å", "adatom's_Bader_charge_e": -0.48, "adatom's_Hirshfeld_moment_muB": 0.0, "change_in_the_work_function_eV": 1.81, "adatom's_rough_share_of_the_motion_along_the_path": 0.95, "atoms_around_the_adatom_A": "Au 0.00 0.00 0.00; H 1.01 -0.75 -1.80; H -1.17 0.51 -1.81; H 1.08 1.89 -1.81; H -1.30 -2.24 -1.80; N 1.16 -0.87 -2.85; N -1.35 0.58 -2.85; N 1.17 2.04 -2.83; N -1.36 -2.33 -2.82; H 3.66 0.57 -1.80; H -1.35 3.46 -1.80; Ta 0.33 0.58 -4.09"}, "structure with a surface bond to H opened": {"found": "Apart from the search, by a relaxation that began with the atom inside such a bond. Here one N–H bond has gone from 1.02 to 3.68 Å, with that H 1.58 Å from the adatom. Any other method relaxed this structure.", "nearest_neighbours_A": "1 H at 1.58, 1 N at 2.10", "height_over_the_clean_slab's_outermost_atom_A": 1.0, "most_displaced_atom_of_the_slab": "H, by 2.59 Å, with its neighbours 1 Au at 1.58 Å", "adatom's_Hirshfeld_moment_muB": 0.0, "atoms_around_the_adatom_A": "Au 0.00 0.00 0.00; H 0.05 -0.04 1.58; N -0.07 0.05 -2.10; H 2.43 -1.38 -1.01; H -0.07 -2.84 -1.01; H 2.43 1.49 -1.01; H -2.57 -1.40 -1.01; H -0.08 2.94 -1.01; H -2.57 1.50 -1.01; N 2.49 -1.43 -2.03; N -0.06 -2.90 -2.03; N 2.49 1.53 -2.03; N -2.63 -1.42 -2.03; N -0.06 3.00 -2.03; Ta 1.61 0.05 -3.26; N -2.63 1.52 -2.03; Ta -0.91 -1.41 -3.26; Ta -0.91 1.51 -3.26"}}, "clean_surface": {"work_function_eV": {"rev-vdW-DF2": 3.18, "r²SCAN+rVV10": 2.89, "RPBE": 2.87}, "top_layer's_d_band_centre_from_the_Fermi_level_eV": {"rev-vdW-DF2": {"Ta": 2.07}}, "largest_Hirshfeld_moment_of_an_atom_muB": {"rev-vdW-DF2": 0.0, "r²SCAN+rVV10": 0.32, "RPBE": 0.0}}, "free_atom": {"moment_muB": {"rev-vdW-DF2": 1.0, "r²SCAN+rVV10": 1.0, "RPBE": 1.0}}, "notes_on_the_results": {"doubts": ["The search's lowest site opens no bond of the surface's caps. A separate start, with the atom inside one of the surface's bonds to H, ended with one N–H bond open, 0.44 eV lower in rev-vdW-DF2. So any barriers are those of a metastable adatom, and the barrier to that reaction wasn't calculated.", "For the lowest site, saddle of the hop and clean slab, the program warned in r²SCAN+rVV10 that a lower magnetic order may exist.", "For the saddle of the hop, the program warned in RPBE that it couldn't rule out a lower magnetic state.", "The clean slab is magnetic in r²SCAN+rVV10 (up to 0.32 μB on an atom), but not in rev-vdW-DF2 and RPBE. That magnetism may be an error of the functional, which its values then carry."]}, "run_times": ["r²SCAN+rVV10 relaxation of a clean slab (108 atoms): 7,607 s on 16 vCPUs (AMD EPYC).", "rev-vdW-DF2 relaxation of a clean slab, 2 runs (108 atoms): 105 to 492 s each on 16 vCPUs (AMD EPYC).", "search for sites and paths on the learned potential PET-MAD-S v1.6.0 (109 atoms): 136 s on 8 vCPUs (AMD EPYC).", "rev-vdW-DF2 single points that steer the search in the DFT code, 4 runs (109 atoms): 105 to 496 s each on 16 vCPUs (AMD EPYC, Intel Xeon, Intel Xeon 6975P-C).", "search for sites and paths on the learned potential PET-MAD-S v1.6.0, corrected to the DFT points so far, 2 runs (109 atoms): 205 to 211 s each on 8 vCPUs (AMD EPYC, Intel Xeon).", "rev-vdW-DF2 points that settle a minimum, and its search for lower states, in the DFT code, 4 runs (109 atoms): 1,105 to 1,398 s each on 16 vCPUs (AMD EPYC 9755, Intel Xeon, Intel Xeon 6975P-C).", "rev-vdW-DF2 points that settle a saddle, and its search for lower states, in the DFT code (109 atoms): 1,340 s on 16 vCPUs (Intel Xeon).", "search for sites between the caps, on the learned potential PET-MAD-S v1.6.0 (109 atoms): 45 s on 16 vCPUs (Intel Xeon).", "search for sites between the caps, on the learned potential PET-OMat-S v1.0.0 (109 atoms): 31 s on 16 vCPUs (Intel Xeon).", "rev-vdW-DF2 single point of a clean slab, with the search for lower states, in the DFT code (108 atoms): 520 s on 16 vCPUs (AMD EPYC).", "rev-vdW-DF2 states of a free atom in the DFT code (1 atoms): 26 s on 8 vCPUs (AMD EPYC).", "rev-vdW-DF2 points that settle a minimum, and its search for lower states, in the DFT code (109 atoms): 74 s on one H100.", "r²SCAN+rVV10 points that settle a minimum, and its search for lower states, in the DFT code (109 atoms): 252 s on one H100.", "RPBE relaxation of a clean slab, 2 runs (108 atoms): 105 to 1,161 s each on 16 vCPUs (AMD EPYC).", "RPBE points that settle a minimum, and its search for lower states, in the DFT code (109 atoms): 54 s on one H100.", "rev-vdW-DF2 single points for the adatom's vibrations in the DFT code, 2 runs (109 atoms): 696 to 728 s each on 16 vCPUs (AMD EPYC 9755).", "r²SCAN+rVV10 single point of a clean slab, with the search for lower states, in the DFT code (108 atoms): 3,255 s on 16 vCPUs (AMD EPYC).", "r²SCAN+rVV10 states of a free atom in the DFT code (1 atoms): 33 s on 8 vCPUs (AMD EPYC).", "r²SCAN+rVV10 points that settle a minimum, and its search for lower states, in the DFT code, 2 runs (109 atoms): 2,397 to 2,409 s each on 32 vCPUs (AMD EPYC 9755).", "r²SCAN+rVV10 points that settle a saddle, and its search for lower states, in the DFT code (109 atoms): 3,268 s on 32 vCPUs (AMD EPYC 9755).", "RPBE single point of a clean slab, with the search for lower states, in the DFT code (108 atoms): 1,010 s on 16 vCPUs (AMD EPYC).", "RPBE states of a free atom in the DFT code (1 atoms): 12 s on 8 vCPUs (AMD EPYC).", "RPBE points that settle a minimum, and its search for lower states, in the DFT code, 2 runs (109 atoms): 2,349 to 3,338 s each on 16 vCPUs (Intel Xeon, Intel Xeon 6975P-C).", "RPBE points that settle a saddle, and its search for lower states, in the DFT code (109 atoms): 1,967 s on 16 vCPUs (Intel Xeon)."]}